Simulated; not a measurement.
{"formula": "Ba2PdCrO6", "space_group": "P-3m1", "property": "magnetocrystalline anisotropy and orbital moments", "method": {"name": "r²SCAN with spin–orbit coupling, in the projected form, by second variation", "program": "dft", "known_error": "Our tests hardly cover such a crystal, and so don't give its error. r²SCAN has no unique form for spins that can tilt. On 60 random magnets with small cells, in the DFT code but with older PAW data and coarser k-meshes, the spin–orbit part in its multicollinear form, which we trust less, differed from the projected form's by a median of 21%, and had the other sign for 6. In the projected form, second variation came within 10% of self-consistent runs for 56 of the 58 of those that had both."}, "notes": ["These values belong to the calculated collinear order, which may well not be the real one, and another order would have others.", "None of the insulators with first-row d³ or high-spin d⁵ ions that we set against measurement had a measured anisotropy over 0.3 meV per magnetic atom. Where the calculated one was larger, PBE and r²SCAN have differed by as much as a factor of two or three.", "The anisotropy is for 0 K, and includes the dipolar energy. We haven't tested the orbital moments against measurements.", "The remaining notes are on the crystal's structure and ground state.", "r²SCAN can choose the wrong magnetic order, or give one to a crystal that really has none."], "caution": "Some of these results are doubtful; see the notes after them.", "structure": {"cell": {"a": 5.739, "c": 4.968}, "sites": [["Ba", "2d", "1/3", "2/3", 0.2452], ["Pd", "1a", 0, 0, 0], ["Cr", "1b", 0, 0, 0.5], ["O", "6i", 0.1531, 0.8469, 0.7377]], "relaxed_in": "r²SCAN", "starting_structure": "a calculated one from the Alexandria database"}, "values": {"anisotropy_constant_MJ_per_m3": -0.37, "anisotropy_energy_meV_per_magnetic_atom": -0.32, "easy_plane_at_right_angles_to": "c", "direction_is_clear_of_the_known_error": null, "spin_magnetisation_T": 0.16, "orbital_moments_μB": {"spins along c": {"Pd": 0.011, "Cr": -0.012}, "spins along a": {"Pd": 0.001, "Cr": -0.022}}}, "ground_state": {"method": "r²SCAN", "program": "dft", "energy_above_hull_meV_per_atom": 160, "magnetic_order": "ferromagnetic", "kind_of_order_is_decided_in_this_method": false}, "notes_on_the_results": {"notes": ["These values may be far off, even in sign, since it is an insulator whose Cr has 2 of one spin's d orbitals, and none of the other's, over 80% full.", "Spin–orbit coupling is added to the collinear state by second variation. In r²SCAN the spin moments within atomic spheres are Cr 1.60 μB. Without spin–orbit coupling, and on a rough k-mesh, the gap is about 0.2 eV.", "The spins come out lying in the plane at right angles to c. Along c they cost 0.324 meV per magnetic atom more, so K = −0.367 MJ/m³. In our tests on insulators semilocal functionals have missed by as much as this K, so which direction is easiest is in some doubt.", "In meV per magnetic atom, the energy along a less that along c is made of −0.325 from spin–orbit coupling in second variation and +0.001 from the dipolar fields between the atoms (without a sample's shape). Half the change in each element's spin–orbit energy is Ba +0.055, Pd −0.107, Cr −0.271, O −0.007. That splits what two elements cause together equally between them, and would add up to the first part if second order were exact.", "Orbital moments are means over a site's atoms, projected on orthogonalised (Löwdin) atomic orbitals, in second variation, and positive where parallel to the atom's spin.", "The anisotropy field 2|K|/M would be 5.6 T, but no field, magnetic hardness or energy product is given as a value where μ₀M is under 0.2 T.", "The dipolar part is summed over the spin density of the run without spin–orbit coupling. It leaves out each atom's field on itself, taking an atom to be all the points that lie nearest to it. With touching spheres as the atoms, it would be −0.004 meV per magnetic atom, in place of +0.001.", "In its projected form, r²SCAN sees the spin density only along the direction that is being tested, so a tilt of the spins away from that direction has no exchange field.", "The finest k-mesh has 1,200 points, with a smearing of 0.05 eV. The directions are compared by their free energies at that smearing. The PAW data and the cutoff, of 594 eV, are the defaults of the DFT code.", "The remaining notes are on the crystal's structure and ground state.", "The magnetic order is undecided, since the lowest states are too close to rank with confidence.", "The gap depends on the order: in r²SCAN and on the same k-points, another state, with opposed spins and no net moment, has a gap that is 0.11 eV wider.", "Without a U, the gap in r²SCAN of a compound with moments on an open d shell can be several times too narrow."]}, "run_times": {"this_property": ["r²SCAN single point (10 atoms, 150 k-points, spin-polarised): 27 s on 4 vCPUs (Intel Xeon).", "NumPy and SciPy, dipolar sum over the spin density: 10 s on 4 vCPUs (Intel Xeon).", "r²SCAN single point with force-theorem magnetic anisotropy, continued from the converged state (10 atoms, 150 k-points, 1,200-point k-mesh for the non-self-consistent bands, spin-polarised): 3.2 min on 4 vCPUs (Intel Xeon).", "Together these used 15 vCPU-minutes."]}}